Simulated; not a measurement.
{"formula": "Na3Zn2O4", "space_group": "Pnnm", "property": "Bader charges", "method": {"name": "r²SCAN, with Bader's analysis of the density", "program": "our DFT code", "known_error": "In our tests on over 100 crystals, our DFT code's and VASP's mean charges of an element differed by 0.01 e in the median, and by about 0.3 e at most, in perchlorates, where our DFT code's match a calculation with all the electrons."}, "notes": ["Sites are numbered by element in the order of the structure's list, and are given only where an element's atoms differ by 0.05 e or more.", "A Bader charge is not an oxidation state: in a salt it's usually smaller, and in an alloy it also counts how the atoms share the space.", "Our own script averages the atoms' charges, and gives any maximum of the density on a bond between two like atoms of a non-metal or metalloid to those atoms.", "Electrons between the atoms, as in an electride, count as an atom's unless the density has a maximum there."], "caution": "The crystal's structure or ground state is in some doubt; see the notes after the results.", "values": {"mean_charges_e": {"Na": 0.86, "Zn": 1.24, "O": -1.27}, "charges_of_unlike_sites_e": {"O1": -1.22, "O2": -1.31}, "mean_basin_volumes_Å3": {"Na": 8.1, "Zn": 10.7, "O": 16.2}}, "structure": {"cell": {"a": 5.492, "b": 12.97, "c": 3.11}, "sites": [["Na", "2a", 0, 0, 0], ["Na", "4g", 0.1961, 0.1946, 0], ["Zn", "4g", 0.1222, 0.4091, 0], ["O", "4g", 0.2224, 0.5587, 0], ["O", "4g", 0.2565, 0.8364, 0]], "relaxed_in": "r²SCAN", "starting_structure": "a calculated one from the Alexandria database"}, "ground_state": {"method": "r²SCAN", "program": "our DFT code", "energy_above_hull_meV_per_atom": 62, "magnetic_order": "ferromagnetic", "kind_of_order_is_decided_in_this_method": false}, "notes_on_the_results": {"notes": ["The remaining notes are on the crystal's structure and ground state.", "The magnetic order is undecided, since the lowest states are too close to rank with confidence. DFT often gives a metal weak moments that the real one lacks, so this one's may not be real.", "The crystal's carriers and moments are those of holes in its anions' p bands. A functional without exact exchange spreads such holes too far, and so can a hybrid on the same symmetric structure. A real crystal would probably trap them, on single anions or in bonds between two, and not be a magnetic metal."]}, "run_times": {"this_property": ["Our DFT code, r²SCAN single point with Bader charges (18 atoms, 420 k-points, spin-polarised): 47 s on 16 vCPUs (Intel Xeon)."]}}